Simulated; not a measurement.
{"material": "amorphous Hf₂Si₂O₅N₂", "defect": "Mn in place of Si", "method": "These results are calculated by density functional theory, in the hybrid HSE06 unless a key names another functional. The film is modelled by 6 periodic cells, with no surface, which were chosen from 12 for a low energy, a wide gap and few dangling bonds. First the learned potential PET-MAD-S 1.6 quenched them from the melt at about 70 K/ps, with springs to keep hot anions from pairing. r²SCAN then aged each by keeping whichever of over 100 local disturbances lowered it, and r²SCAN+rVV10 relaxed it to zero stress. Plain r²SCAN then relaxed its atoms once more. Each site is a random Si atom of a cell. The film only relaxes about the defect, and isn't melted or annealed with it, so an impurity that was there during growth may be bonded otherwise. Our plane-wave PAW DFT code relaxed each charge at fixed volume and spin, first in r²SCAN (500 eV) from distorted starts and from the neighbouring charges' structures, and then in HSE06 (450 eV) from the best of those, and at some sites also from the bond that two holes make in the cell with nothing added, at Γ. Spin–orbit coupling and zero-point motion are left out. Charged cells have Kumagai and Oba's correction, and vertical levels that of Gake et al., both in our own code, with the film's dielectric constants from perturbation theory in r²SCAN, at Γ in one to three of its cells. A carrier that is trapped away from the defect gets a point charge of its own, even in a neutral cell. Where such a neutral has one pair and no spin, the defect's point charge is shifted by the dipole of the ions' moves. With a distant carrier the correction is rough, and can be off by more than the error stated below.", "known_error": "In our tests, mostly on vacancies, H and main-group guests in oxides and nitrides, a site's thermodynamic level in HSE06 moved by 0.05 eV in VASP at the same structures (root mean square), by 0.2 in a cell four times as large, and by 0.2 with 60% more starts, which moved a mean of six sites by 0.1. Most hardly moved, and a few by 1 eV or more. Those starts moved HSE06's vertical levels by 0.4 eV, and formation energies in both HSE06 and r²SCAN by 0.2, apart from two sites in Si₃N₄. Where we compared them, HSE06's gaps of such cells lay from about 1.5 eV under measured ones (SiO₂ and AlN) to about 1 over (Nb₂O₅), so whether a level near an edge is in a real film's gap isn't settled.", "check_against_measurements": "We found no measured level of an identified defect in an amorphous nitride. In HSE06, eleven vertical levels in amorphous oxides were 0.9 eV from measured absorption, photoemission and detrapping energies (root mean square), which misses our bar of 0.6, though an absorption also has the attraction that these leave out. The error in a change was 1.2 eV, against 2.1 for predicting none. HSE06's thermodynamic levels in two silicate glasses failed against redox potentials in melts: under 80% of pairs were in order, and changes were worse than predicting none. A melt compensates each charge and these cells don't, and the errors follow the defect's charge, by about 1 eV for each unit.", "definitions": "A level is the Fermi level at which two relaxed charges are equal in energy, whatever barrier lies between them. A vertical level keeps the atoms of its first charge, and has no attraction between electron and hole. Each method's edges are its own highest filled and lowest empty levels of the same cell with nothing added. They can be tail states, and they and the film's own traps can lie on the miscoordinated atoms that a fast quench leaves. U is the level at which a charge gains an electron less that at which it loses one. It is given only at sites where every carrier is on or beside the defect, and the spin on the Mn changes in both steps with no bond between anions made or broken, so its mean needn't be the difference of the mean levels. A carrier counts as spread if under about half of it lies in a sphere of 15 atoms' volume. So small a cell can't hold a shallow, hydrogen-like state. A state with no unpaired electron is spin-restricted. Each method has its own state of each charge, which is the lowest that it found before any correction, except that one with a spread carrier has to be 0.7 eV lower to count, and one with a carrier trapped elsewhere 0.5 eV. Charges that weren't tried can be lower, as the film itself can trap further carriers. A bond is any contact within 0.45 Å of the covalent radii's sum that no third atom bridges at over 80°. But two cations, or two anions, that have two N or O neighbours in common count as bonded only if they share a filled orbital near the gap. Formation energies have the Fermi level at the method's own valence edge, and exchange atoms with δ-Mn and Si. They leave out what the glass itself gained, where undoing the defect shows a gain. If the Mn held all the change, its formal valence would be the charge plus 4. An atom's spin or share is that in its Voronoi cell. Where a state lists contacts between the film's cations, two that have an N or O neighbour in common appear only if they share a filled orbital near the gap. A real bond can be missing from that list.", "charges_tried": ["+1", "0", "−1", "−2"], "site": "2 of 6", "place_angstrom": [10.81, 3.46, 7.26], "bonds_of_the_Si_that_was_there_in_r2scan": "O at 1.60, O at 1.66, N at 1.71, N at 1.72 Å", "the_host_cells_atoms_by_number_of_bonds_in_r2scan": {"Hf": {"5": 5, "6": 8, "7": 7}, "N": {"3": 13, "4": 7}, "O": {"2": 19, "3": 27, "4": 4}, "Si": {"4": 20}}, "structure_before_relaxing_made_from_the_r2scan_host": {"lattice_angstrom": [[11.455, 0.449, -0.121], [0.453, 11.034, -0.232], [-0.119, -0.224, 11.105]], "positions_angstrom": {"Hf1": [3.42, 9.98, 8.93], "Hf2": [8.61, 2.33, 2.65], "Hf3": [7.91, 3.06, 6.14], "Hf4": [0.25, 1.92, 4.17], "Hf5": [-0.2, 7.0, 1.95], "Hf6": [10.84, 3.93, 0.81], "Hf7": [9.55, 0.52, 7.88], "Hf8": [0.76, 9.98, 2.59], "Hf9": [3.11, 8.39, 0.63], "Hf10": [9.37, 10.28, 3.95], "Hf11": [5.69, 11.09, 10.83], "Hf12": [2.98, 0.39, 5.94], "Hf13": [1.41, 6.32, 4.52], "Hf14": [5.5, 1.24, 3.21], "Hf15": [6.29, 0.53, 7.94], "Hf16": [3.27, 5.1, 10.76], "Hf17": [2.29, 0.94, 0.86], "Hf18": [9.76, 4.88, 4.41], "Hf19": [0.36, 7.86, 10.0], "Hf20": [6.05, 4.34, 3.21], "N21": [8.46, 10.96, 8.68], "N22": [3.08, 7.4, 5.21], "N23": [2.16, 9.98, 4.39], "N24": [2.19, 0.65, 9.81], "N25": [6.29, 5.25, 1.44], "N26": [8.78, 5.88, 8.66], "N27": [7.44, 10.06, -0.13], "N28": [10.71, 1.06, 9.57], "N29": [4.09, 0.1, 4.29], "N30": [2.78, 10.25, 1.85], "N31": [2.93, 9.82, 6.92], "N32": [2.13, 4.4, 4.07], "N33": [8.01, 3.86, 4.06], "N34": [10.63, 3.36, 5.56], "N35": [4.58, 7.02, 0.16], "N36": [9.26, 3.08, 7.87], "N37": [-0.98, 0.41, 3.71], "N38": [7.49, 3.8, 10.07], "N39": [7.73, 6.61, -0.03], "N40": [6.3, 3.1, 7.65], "O41": [0.54, 2.04, 8.01], "O42": [11.2, 4.92, 7.79], "O43": [0.82, 2.33, 11.0], "O44": [6.53, 8.11, 1.75], "O45": [3.91, 3.89, 6.26], "O46": [6.66, 2.59, 2.12], "O47": [4.42, 1.39, 6.95], "O48": [11.1, 9.52, 8.19], "O49": [9.49, 1.88, 0.83], "O50": [5.96, 2.63, 5.14], "O51": [1.79, 2.24, 2.57], "O52": [4.78, 4.09, 9.86], "O53": [4.21, 9.72, 10.9], "O54": [8.69, 5.34, 6.08], "O55": [2.98, 4.32, 1.33], "O56": [10.85, 6.48, 3.82], "O57": [11.58, 5.56, 1.39], "O58": [7.63, 0.85, 3.7], "O59": [8.05, 1.13, 6.52], "O60": [10.55, 3.53, 2.95], "O61": [0.82, 8.05, 5.99], "O62": [8.17, 8.98, 4.8], "O63": [8.71, 8.35, 9.28], "O64": [10.08, 4.25, 10.18], "O65": [1.64, 4.99, 6.46], "O66": [6.53, 10.06, 6.5], "O67": [4.14, 8.42, 3.0], "O68": [2.09, 8.86, 9.95], "O69": [10.26, 7.17, 10.86], "O70": [8.84, 4.33, 1.4], "O71": [5.84, 1.65, 9.82], "O72": [10.96, 9.1, 3.27], "O73": [1.96, 2.2, 5.59], "O74": [1.64, 7.04, 2.75], "O75": [5.02, 5.92, 3.86], "O76": [0.81, 6.73, 8.41], "O77": [0.7, 11.24, 0.86], "O78": [10.0, 7.54, 6.67], "O79": [10.16, 10.33, -0.39], "O80": [4.31, 3.11, 3.25], "O81": [2.22, 4.58, 9.08], "O82": [7.4, 7.52, 6.89], "O83": [6.23, 10.66, 1.88], "O84": [4.2, 1.37, 1.28], "O85": [5.68, 8.14, 5.05], "O86": [5.38, 10.52, 8.83], "O87": [10.32, 10.22, 5.98], "O88": [8.74, 9.53, 2.18], "O89": [1.95, 6.81, -0.15], "O90": [0.68, 8.61, 1.0], "Si91": [4.51, 7.39, 4.28], "Si92": [2.3, 8.82, 5.71], "Si93": [6.16, 6.86, 0.78], "Si94": [6.97, 8.68, 5.82], "Si95": [10.39, 0.79, 0.0], "Si96": [8.6, 9.83, 9.92], "Si97": [8.82, 6.91, 10.03], "Si98": [7.32, 9.5, 1.47], "Si99": [8.88, 4.2, 9.13], "Si100": [0.72, 1.46, 9.56], "Si101": [5.08, 2.83, 6.51], "Si102": [8.71, 6.62, 7.13], "Si103": [3.57, 9.97, 3.29], "Si104": [2.44, 3.81, 5.62], "Si105": [7.65, 4.93, 0.45], "Si106": [1.17, 5.21, 8.08], "Si107": [10.91, 8.87, 6.72], "Si108": [6.04, 3.24, 9.4], "Si109": [2.82, 3.57, 2.73], "Mn110": [10.81, 3.46, 7.26]}}, "gap_in_hse06_ev": 4.17, "gap_in_r2scan_ev": 3.25, "levels": [{"charges": "+1/0", "above_valence_edge_in_hse06_ev": 0.52, "below_conduction_edge_in_hse06_ev": 3.65, "above_valence_edge_in_r2scan_ev": -0.14}, {"charges": "0/−1", "above_valence_edge_in_hse06_ev": 0.93, "below_conduction_edge_in_hse06_ev": 3.25, "above_valence_edge_in_r2scan_ev": 0.77}, {"charges": "−1/−2", "above_valence_edge_in_hse06_ev": 2.39, "below_conduction_edge_in_hse06_ev": 1.79, "above_valence_edge_in_r2scan_ev": 1.96}], "vertical_levels": [{"from_charge": "+1", "to_charge": "0", "above_valence_edge_in_hse06_ev": 3.24, "below_conduction_edge_in_hse06_ev": 0.93}, {"from_charge": "0", "to_charge": "−1", "above_valence_edge_in_hse06_ev": 2.2, "below_conduction_edge_in_hse06_ev": 1.98}, {"from_charge": "−1", "to_charge": "−2", "above_valence_edge_in_hse06_ev": 3.65, "below_conduction_edge_in_hse06_ev": 0.52}, {"from_charge": "−2", "to_charge": "−1", "above_valence_edge_in_hse06_ev": 0.96, "below_conduction_edge_in_hse06_ev": 3.21}], "u_by_charge_in_hse06_ev": {"−1": 1.46}, "gained_by_the_glass_itself_in_r2scan_ev": 0.02, "states_in_hse06": [{"charge": "+1", "unpaired_electrons": 4, "carriers": "on or beside the defect", "lowest_of_the_charges_tried_at_fermi_levels": "below 0.52 eV", "formation_energy_in_r2scan_ev": 3.09, "correction_included_in_hse06_ev": 0.16, "bonds_of_the_added_Mn": "N at 1.88, N at 2.00, O at 2.02, O at 2.04, N at 2.17, O at 2.33 Å", "new_bonds_between_anions": ["N34–N36 at 1.37 Å"], "atoms_with_most_spin": [{"atom": "Mn110", "spin": 4.01}, {"atom": "N34", "spin": -0.17, "from_the_added_atom_angstrom": 1.9, "bonds": "N at 1.37, Mn at 1.88, Hf at 2.09 Å"}, {"atom": "N36", "spin": -0.12, "from_the_added_atom_angstrom": 2.0, "bonds": "N at 1.37, Si at 1.72, Mn at 2.00, Hf at 2.07 Å"}], "other_minima": [{"uncorrected_energy_over_this_in_hse06_ev": -0.09, "unpaired_electrons": 4, "carriers": "some trapped elsewhere in the film"}, {"uncorrected_energy_over_this_in_hse06_ev": 0.1, "unpaired_electrons": 2, "carriers": "some trapped elsewhere in the film"}, {"uncorrected_energy_over_this_in_hse06_ev": 0.1, "unpaired_electrons": 4, "carriers": "some trapped elsewhere in the film"}, {"uncorrected_energy_over_this_in_hse06_ev": 1.02, "unpaired_electrons": 2}], "unpaired_electrons_tried_in_either_method": [0, 2, 4], "starts": {"HSE06": 9, "r²SCAN": 22}, "largest_force_ev_per_angstrom": 0.029, "relaxed_positions_of_atoms_that_moved_over_0.15_angstrom": {"Hf2": [8.76, 2.52, 2.77], "Hf3": [7.67, 2.82, 5.98], "Hf4": [0.11, 1.48, 4.69], "Hf5": [-0.28, 6.91, 2.11], "Hf6": [10.76, 4.41, 0.45], "Hf7": [9.72, 0.21, 7.72], "Hf8": [0.63, 9.95, 2.31], "Hf12": [3.33, 0.2, 5.94], "Hf16": [3.51, 5.08, 10.87], "Hf18": [9.45, 5.16, 4.74], "Hf19": [0.44, 7.48, 9.98], "N21": [8.51, 10.68, 8.51], "N26": [8.59, 6.34, 8.65], "N27": [7.41, 9.81, -0.27], "N28": [10.77, 1.48, 9.31], "N29": [4.1, 0.05, 4.07], "N30": [2.66, 10.19, 1.77], "N33": [7.86, 4.0, 4.1], "N34": [9.61, 4.04, 6.5], "N36": [8.7, 3.79, 7.49], "N37": [-1.04, 0.36, 3.46], "N38": [7.48, 4.01, 10.03], "N39": [7.75, 6.78, 0.05], "N40": [6.22, 2.91, 7.74], "O41": [-0.59, 1.08, 6.5], "O42": [12.37, 3.51, 8.39], "O43": [0.82, 2.55, 11.11], "O46": [6.8, 2.66, 2.13], "O47": [4.16, 1.45, 7.26], "O48": [11.23, 9.42, 8.05], "O49": [9.91, 2.48, 0.85], "O50": [5.74, 2.37, 5.3], "O52": [4.83, 3.78, 10.12], "O54": [8.06, 6.03, 5.91], "O56": [10.78, 6.52, 3.99], "O57": [11.63, 5.43, 1.78], "O58": [7.77, 1.09, 3.87], "O59": [8.11, 1.05, 6.68], "O60": [10.44, 3.43, 3.98], "O61": [0.87, 7.9, 5.98], "O62": [7.87, 9.38, 4.7], "O63": [9.54, 8.53, 9.9], "O64": [10.08, 4.31, 9.61], "O65": [1.41, 4.61, 6.58], "O66": [6.0, 10.42, 6.26], "O68": [2.07, 8.69, 9.81], "O69": [10.29, 6.53, 11.02], "O70": [8.9, 4.62, 1.4], "O71": [6.19, 1.53, 9.95], "O73": [2.04, 2.02, 5.6], "O76": [0.44, 5.93, 8.66], "O77": [0.73, 11.26, 0.58], "O79": [9.8, 11.15, -0.24], "O81": [2.76, 4.82, 9.01], "O82": [7.39, 8.29, 7.06], "O83": [6.51, 10.8, 1.78], "O87": [10.29, 10.01, 5.81], "O90": [0.37, 8.49, 0.83], "Si94": [6.73, 9.04, 5.75], "Si95": [10.45, 1.27, -0.11], "Si96": [8.69, 9.96, 10.01], "Si97": [8.92, 7.04, 10.2], "Si99": [8.64, 4.66, 8.97], "Si100": [0.92, 1.82, 9.66], "Si101": [4.91, 2.75, 6.69], "Si102": [8.43, 7.05, 7.09], "Si104": [2.41, 3.64, 5.65], "Si105": [7.65, 5.08, 0.46], "Si106": [1.39, 4.7, 8.26], "Si107": [10.94, 8.74, 6.6], "Si108": [6.12, 3.12, 9.49], "Mn110": [10.5, 2.97, 7.76]}}, {"charge": "0", "unpaired_electrons": 3, "carriers": "on or beside the defect", "lowest_of_the_charges_tried_at_fermi_levels": "above 0.52 eV and below 0.93 eV", "formation_energy_in_r2scan_ev": 2.96, "bonds_of_the_added_Mn": "N at 1.74, O at 1.76, N at 1.82, O at 1.98, O at 2.43 Å", "atoms_with_most_spin": [{"atom": "Mn110", "spin": 2.88}], "other_minima": [{"uncorrected_energy_over_this_in_hse06_ev": 2.09, "unpaired_electrons": 3}, {"uncorrected_energy_over_this_in_hse06_ev": 2.55, "unpaired_electrons": 3, "carriers": "some trapped elsewhere in the film"}], "unpaired_electrons_tried_in_either_method": [1, 3], "starts": {"HSE06": 4, "r²SCAN": 13}, "largest_force_ev_per_angstrom": 0.018, "relaxed_positions_of_atoms_that_moved_over_0.15_angstrom": {"Hf3": [7.88, 3.29, 6.12], "Hf4": [0.12, 1.81, 4.4], "Hf7": [9.56, 0.78, 7.71], "Hf16": [3.55, 5.06, 11.04], "Hf18": [9.62, 4.98, 4.12], "Hf19": [0.52, 7.44, 9.99], "N28": [10.75, 1.24, 9.5], "N32": [2.09, 4.38, 4.27], "N34": [10.47, 3.67, 5.39], "N35": [4.69, 7.1, 0.24], "N38": [7.68, 3.79, 10.14], "N40": [6.32, 3.2, 7.77], "O41": [-0.28, 1.19, 6.63], "O42": [12.18, 3.42, 8.57], "O43": [0.88, 2.33, 11.27], "O44": [6.69, 8.14, 1.79], "O45": [3.79, 3.95, 6.5], "O47": [4.52, 1.47, 6.85], "O48": [11.36, 9.05, 8.29], "O50": [5.95, 3.08, 5.27], "O51": [1.78, 2.16, 2.76], "O52": [5.03, 4.03, 10.19], "O54": [8.56, 5.42, 5.97], "O55": [3.03, 4.3, 1.57], "O59": [7.99, 1.31, 6.48], "O64": [10.23, 4.29, 10.2], "O65": [1.32, 4.44, 6.83], "O68": [2.23, 8.6, 9.81], "O70": [8.91, 4.55, 1.5], "O71": [5.99, 1.62, 9.84], "O76": [0.47, 5.8, 8.83], "O79": [10.08, 10.5, -0.42], "O80": [4.28, 2.99, 3.39], "O81": [2.75, 4.51, 9.26], "O87": [10.29, 10.17, 6.15], "O88": [8.76, 9.67, 2.12], "O89": [2.12, 6.67, -0.05], "Si99": [9.02, 4.24, 9.15], "Si100": [0.75, 1.66, 9.76], "Si101": [5.08, 3.01, 6.64], "Si104": [2.37, 3.71, 5.78], "Si106": [1.38, 4.54, 8.52], "Si108": [6.2, 3.22, 9.51], "Si109": [2.78, 3.5, 2.93], "Mn110": [10.95, 3.31, 7.02]}}, {"charge": "−1", "unpaired_electrons": 4, "carriers": "on or beside the defect", "lowest_of_the_charges_tried_at_fermi_levels": "above 0.93 eV and below 2.39 eV", "formation_energy_in_r2scan_ev": 3.72, "correction_included_in_hse06_ev": 0.05, "bonds_of_the_added_Mn": "N at 1.79, N at 1.90, O at 1.97, O at 2.05, O at 2.29 Å", "atoms_with_most_spin": [{"atom": "Mn110", "spin": 3.71}], "unpaired_electrons_tried_in_either_method": [0, 2, 4], "starts": {"HSE06": 3, "r²SCAN": 25}, "largest_force_ev_per_angstrom": 0.023, "relaxed_positions_of_atoms_that_moved_over_0.15_angstrom": {"Hf3": [7.92, 3.33, 6.15], "Hf4": [0.0, 1.69, 4.6], "Hf7": [9.61, 0.86, 7.67], "Hf14": [5.45, 1.15, 3.05], "Hf16": [3.54, 5.05, 11.04], "Hf18": [9.61, 4.93, 4.08], "Hf19": [0.5, 7.45, 9.97], "N21": [8.55, 10.99, 8.52], "N27": [7.44, 10.04, -0.28], "N28": [10.76, 1.26, 9.5], "N32": [2.12, 4.39, 4.28], "N34": [10.3, 3.59, 5.42], "N37": [-1.16, 0.32, 3.68], "N38": [7.66, 3.81, 10.2], "N40": [6.3, 3.18, 7.83], "O41": [-0.24, 1.05, 6.56], "O42": [12.22, 3.43, 8.61], "O43": [0.88, 2.35, 11.28], "O45": [3.75, 3.95, 6.56], "O47": [4.56, 1.49, 6.77], "O48": [11.36, 9.06, 8.26], "O50": [5.96, 3.29, 5.34], "O51": [1.84, 2.17, 2.71], "O52": [4.99, 3.94, 10.26], "O54": [8.53, 5.45, 5.95], "O55": [3.07, 4.32, 1.59], "O58": [7.49, 0.77, 3.7], "O59": [7.97, 1.33, 6.46], "O60": [10.52, 3.38, 2.99], "O65": [1.28, 4.41, 6.82], "O68": [2.2, 8.61, 9.79], "O70": [8.96, 4.65, 1.55], "O71": [6.05, 1.58, 9.88], "O76": [0.46, 5.81, 8.82], "O79": [10.09, 10.51, -0.42], "O80": [4.3, 2.97, 3.41], "O81": [2.78, 4.58, 9.21], "O83": [6.21, 10.61, 1.71], "O85": [5.62, 8.07, 5.19], "O86": [5.27, 10.66, 8.72], "O87": [10.22, 10.15, 6.11], "O88": [8.76, 9.64, 2.09], "O89": [2.1, 6.67, -0.06], "Si96": [8.64, 9.91, 9.79], "Si100": [0.76, 1.67, 9.77], "Si101": [5.08, 3.06, 6.68], "Si104": [2.36, 3.7, 5.78], "Si106": [1.39, 4.56, 8.51], "Si108": [6.2, 3.2, 9.57], "Si109": [2.8, 3.5, 2.94], "Mn110": [10.97, 3.44, 7.07]}}, {"charge": "−2", "unpaired_electrons": 5, "carriers": "on or beside the defect", "lowest_of_the_charges_tried_at_fermi_levels": "above 2.39 eV", "formation_energy_in_r2scan_ev": 5.69, "correction_included_in_hse06_ev": 0.37, "bonds_of_the_added_Mn": "N at 1.93, O at 2.07, N at 2.10, O at 2.10 Å", "atoms_with_most_spin": [{"atom": "Mn110", "spin": 4.51}], "unpaired_electrons_tried_in_either_method": [1, 3, 5], "starts": {"HSE06": 2, "r²SCAN": 20}, "largest_force_ev_per_angstrom": 0.015, "relaxed_positions_of_atoms_that_moved_over_0.15_angstrom": {"Hf1": [3.22, 9.98, 9.09], "Hf4": [0.23, 2.0, 4.34], "Hf5": [-0.78, 7.34, 2.07], "Hf6": [10.73, 4.17, 0.82], "Hf7": [9.53, 0.82, 7.83], "Hf10": [9.51, 10.64, 4.36], "Hf11": [5.65, 11.01, 10.98], "Hf12": [2.5, 0.39, 6.0], "Hf13": [1.29, 6.46, 4.39], "Hf15": [5.97, 0.39, 8.05], "Hf16": [3.62, 5.11, 10.96], "Hf17": [2.24, 0.99, 1.06], "Hf18": [9.67, 4.96, 4.17], "Hf19": [0.45, 7.33, 10.13], "Hf20": [6.06, 4.28, 3.05], "N21": [8.38, 11.09, 8.5], "N23": [2.12, 9.85, 4.48], "N24": [2.2, 0.77, 10.0], "N25": [6.17, 5.23, 1.24], "N28": [10.89, 1.32, 9.42], "N29": [3.94, 0.14, 4.35], "N30": [2.66, 10.26, 1.95], "N31": [2.86, 9.74, 7.06], "N32": [2.24, 4.63, 4.13], "N33": [7.93, 3.78, 3.98], "N34": [10.76, 3.85, 5.3], "N35": [4.63, 7.16, 0.16], "N36": [9.17, 3.03, 7.75], "N39": [7.6, 6.62, -0.23], "N40": [6.26, 2.76, 7.67], "O41": [0.42, 0.96, 6.23], "O42": [12.5, 3.49, 8.57], "O43": [0.82, 2.45, 11.31], "O45": [4.09, 3.92, 6.24], "O47": [4.19, 1.3, 7.0], "O48": [11.35, 8.88, 8.38], "O49": [9.54, 2.01, 0.69], "O50": [5.97, 2.31, 5.21], "O51": [1.82, 2.32, 2.72], "O52": [4.91, 3.89, 10.01], "O53": [4.09, 9.74, 11.03], "O54": [8.5, 5.3, 5.94], "O56": [10.69, 6.67, 3.84], "O57": [11.2, 5.9, 1.42], "O58": [7.68, 0.74, 3.57], "O59": [8.65, 1.23, 5.98], "O60": [10.47, 3.52, 2.8], "O62": [8.17, 9.16, 4.67], "O63": [8.53, 8.44, 9.13], "O65": [1.64, 4.68, 6.76], "O68": [2.06, 8.68, 10.06], "O69": [10.05, 7.23, 10.74], "O70": [8.71, 4.46, 1.31], "O71": [5.84, 1.5, 9.95], "O72": [10.83, 9.31, 3.49], "O73": [2.19, 2.39, 5.41], "O74": [1.43, 7.4, 2.78], "O76": [0.44, 5.74, 8.87], "O78": [10.02, 7.41, 6.58], "O79": [10.11, 10.58, -0.64], "O81": [2.89, 4.93, 9.11], "O82": [7.44, 7.57, 6.72], "O83": [6.39, 10.55, 1.94], "O84": [4.21, 1.27, 1.48], "O86": [5.23, 10.38, 8.95], "O87": [10.35, 10.12, 6.33], "O88": [8.95, 8.97, 1.85], "O89": [2.09, 6.66, 0.09], "O90": [0.36, 8.61, 0.98], "Si94": [7.0, 8.75, 5.68], "Si95": [10.45, 0.94, -0.15], "Si96": [8.56, 9.95, 9.76], "Si97": [8.7, 6.99, 9.85], "Si98": [7.48, 9.4, 1.41], "Si100": [0.87, 1.79, 9.8], "Si101": [5.01, 2.62, 6.51], "Si102": [8.68, 6.56, 6.97], "Si104": [2.58, 3.94, 5.64], "Si105": [7.56, 4.94, 0.27], "Si106": [1.51, 4.67, 8.42], "Si107": [10.96, 8.69, 6.86], "Si108": [6.1, 3.04, 9.41], "Si109": [2.86, 3.63, 2.87], "Mn110": [11.14, 3.14, 7.05]}}]}